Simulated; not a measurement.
{"formula": "TlCuCoCl5", "space_group": "P1", "property": "band gap", "method": {"name": "HSE06, without phonons or spin–orbit coupling, but for the values that name the coupling", "program": "dft", "known_error": "In our tests on 44 magnetic insulators of 3d metals, HSE06 missed the measured gap, mostly an edge of absorption, by 0.7 eV on average, and was usually too wide."}, "notes": ["Whether the gap is direct is judged in the zone of the magnetic cell, which is twice as large as the crystal's primitive cell and folds its bands.", "That is with the moments along c, and is only an estimate, since a magnet's band edges may be other states in the two methods.", "The remaining notes are on the crystal's structure and ground state.", "r²SCAN binds monovalent Cu in halides too weakly against divalent Cu and the metal, by 0.3 to 0.5 eV for each Cu atom in our tests against measurement. So it makes the real CuCl, CuBr and CuI unstable, and halides with less Cu too stable.", "r²SCAN+U+rVV10 can choose the wrong magnetic order, or give one to a crystal that really has none."], "structure": {"cell": {"a": 7.006, "b": 7.205, "c": 8.431, "alpha": 100.35, "beta": 101.55, "gamma": 104.3}, "sites": [["Tl", "1a", 0, 0, 0], ["Tl", "1a", 0.2939, 0.7318, 0.468], ["Cu", "1a", 0.6445, 0.3656, 0.7334], ["Cu", "1a", 0.6482, 0.3685, 0.231], ["Co", "1a", 0.345, 0.6598, 0.9662], ["Co", "1a", 0.9527, 0.0776, 0.5026], ["Cl", "1a", 0.0552, 0.61, 0.7698], ["Cl", "1a", 0.2445, 0.1289, 0.6979], ["Cl", "1a", 0.3476, 0.422, 0.1136], ["Cl", "1a", 0.4219, 0.9471, 0.1585], ["Cl", "1a", 0.5381, 0.391, 0.4668], ["Cl", "1a", 0.5836, 0.6608, 0.8177], ["Cl", "1a", 0.7092, 0.0702, 0.6476], ["Cl", "1a", 0.7709, 0.3508, 0.0007], ["Cl", "1a", 0.8766, 0.7903, 0.3089], ["Cl", "1a", 0.9501, 0.3117, 0.3522]], "relaxed_in": "r²SCAN+U+rVV10 (U = 2.3 eV on Co)", "starting_structure": "a calculated one from the Alexandria database"}, "values": {"band_gap_eV": 1.95, "gap_type": "indirect, but nearly direct", "least_direct_gap_eV": 1.97, "band_gap_with_spin_orbit_eV": 1.95, "sizes_of_the_largest_moments_within_atomic_spheres_μB": {"Co": 2.59, "Cu": 0.66, "Cl": 0.13}}, "ground_state": {"method": "r²SCAN+U+rVV10", "program": "dft", "energy_above_hull_meV_per_atom": 49, "band_gap_eV": 0.73, "band_gap_with_spin_orbit_eV": 0.73, "magnetic_order": "antiferromagnetic"}, "notes_on_the_results": {"notes": ["Spin–orbit coupling doesn't change the gap in r²SCAN+U+rVV10 on this structure, and so is taken not to change HSE06's.", "The remaining notes are on the crystal's structure and ground state.", "The crystal's relaxation began in space group C2/c with 16 atoms in the primitive cell, and didn't keep that symmetry."]}, "run_times": {"this_property": ["HSE06 single point with band energies (32 atoms, 12 k-points, bands at 8 k-points, spin-polarised): 5.0 min on 32 vCPUs (Intel Xeon)."]}}